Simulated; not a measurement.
{"formula": "NbMn2Pd8", "space_group": "C2/m", "property": "altermagnetism and spin splitting", "method": {"name": "r²SCAN", "program": "dft", "known_error": "Its classing of a given order agreed with a second analysis for all 137 antiferromagnets in our tests, so it is as sure as the calculated order and structure."}, "notes": ["These values belong to the calculated collinear order, which may well not be the real one, and another order would have others.", "In the calculated order, spins are opposed in all of the Mn–Mn pairs at 2.89 Å and in none at 3.96 Å. The real crystal's pattern can be another.", "The remaining notes are on the crystal's structure and ground state.", "r²SCAN can give a metal moments that are too large, or that the real one lacks, and can choose the wrong order."], "values": {"is_altermagnet": false, "largest_spin_moment_within_a_sphere_μB": 4.14}, "structure": {"cell": {"a": 14.039, "b": 3.958, "c": 6.199, "beta": 106.05}, "sites": [["Nb", "2a", 0, 0, 0], ["Mn", "4i", 0.2764, 0, 0.3568], ["Pd", "4i", 0.0956, 0, 0.4523], ["Pd", "4i", 0.1809, 0, 0.9175], ["Pd", "4i", 0.3621, 0, 0.8152], ["Pd", "4i", 0.456, 0, 0.2714]], "relaxed_in": "r²SCAN", "starting_structure": "a calculated one from the Alexandria database"}, "ground_state": {"method": "r²SCAN", "program": "dft", "energy_above_hull_meV_per_atom": 53, "magnetic_order": "antiferromagnetic"}, "notes_on_the_results": {"notes": ["It isn't an altermagnet, since a translation takes one spin's atoms to the other's, which makes the two spins' bands the same at every k-point. None of the orders that were searched is one."]}}